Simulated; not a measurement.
{"formula": "W4Rh5Cu", "space_group": "Pmmm", "property": "electric field gradients and quadrupole couplings", "method": {"name": "r²SCAN", "program": "dft", "known_error": "In our tests on 74 crystals, 83 quadrupole couplings of various elements lay typically 10% from the measured ones, and within 25% four times in five, though small ones can be far off."}, "notes": ["The gradients are for atoms at rest. Vzz is the tensor's principal value of largest size. A coupling is the size of eQVzz/h, for the isotope's tabulated quadrupole moment Q (Stone, IAEA, INDC(NDS)-0833, 2021). A site's number counts its element's sites in the structure's order.", "Spin–orbit coupling is left out, which can move the gradients at and beside W. In our tests it moved some heavy elements' by next to nothing, and Bi's in Bi₂Se₃ by over half.", "We haven't compared a gradient at W1 and W2 with measurement, so the known error doesn't cover it."], "caution": "Some of these results are doubtful; see the notes after them.", "values": {"sites": {"W1": {"Vzz_1e21_V_per_m2": 4.58, "asymmetry": 0.63}, "W2": {"Vzz_1e21_V_per_m2": -3.59, "asymmetry": 0.06}, "Rh1": {"Vzz_1e21_V_per_m2": -2.16, "asymmetry": 0.74}, "Rh2": {"Vzz_1e21_V_per_m2": 1.14, "asymmetry": 0.21}, "Rh3": {"Vzz_1e21_V_per_m2": 5.33, "asymmetry": 0.9}, "Cu": {"Vzz_1e21_V_per_m2": 2.13, "asymmetry": 0.33, "Vzz_axis": "along c (towards a neighbouring W)", "isotope": "63Cu", "quadrupole_coupling_size_MHz": 11.3, "highest_NQR_line_MHz": 5.76}}}, "structure": {"cell": {"a": 2.737, "b": 3.835, "c": 13.615}, "sites": [["W", "2q", 0, 0, 0.1011], ["W", "2q", 0, 0, 0.3056], ["Rh", "1f", 0.5, 0.5, 0], ["Rh", "2t", 0.5, 0.5, 0.2002], ["Rh", "2t", 0.5, 0.5, 0.4025], ["Cu", "1c", 0, 0, 0.5]], "relaxed_in": "r²SCAN", "starting_structure": "a calculated one from the Alexandria database"}, "ground_state": {"method": "r²SCAN", "program": "dft", "energy_above_hull_meV_per_atom": 72, "magnetic_order": "none"}, "notes_on_the_results": {"notes": ["By Löwdin's projections, Cu's d orbitals hold 9.68 electrons, and dxy + dx²−y² − (dxz + dyz)/2 − dz² is +0.07, with z along the axis of Vzz. These counts move charge from anions to cations, so they compare only between sites with like neighbours, and to about 0.03 electron. A positive imbalance makes Vzz more positive, but uneven p orbitals, which aren't counted, often outweigh it.", "At W1, W2, Rh1, Rh2 and Rh3, a coarser mesh of k-points may change the gradient by up to a quarter, or by 0.04 × 10²¹ V/m² where it is small.", "Where the asymmetry is near 1, Vzz's sign and axis say little."]}, "run_times": {"this_property": ["r²SCAN single point with electric field gradients, 2 runs (10 atoms): 15 s (1,368 k-points) and 52 s (2,640 k-points) on 16 vCPUs.", "r²SCAN single point (10 atoms, 630 k-points): 39 s on 4 vCPUs (AMD EPYC).", "Together these used 20 vCPU-minutes."]}}